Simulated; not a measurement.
{"formula": "BaMoO4", "space_group": "I4_1/a", "property": "band gap's change with temperature", "method": {"name": "the non-adiabatic theory of Allen, Heine and Cardona, with r²SCAN's electrons and harmonic phonons from displaced atoms in a supercell, and a learned potential's thermal expansion", "program": "VASP 6.6.1, with our DFT code for the Born charges, the electronic permittivity and the expansion's effect on the gap; UPET 0.3.1 for the learned potentials; phonopy 4.13.0 to test the phonons; and our own scripts for the force constants, the longest polar waves, Fröhlich's estimate and the expansion", "known_error": "In our tests on tetrahedral group IV, III–V and II–VI semiconductors, 12 slopes near 300 K were typically 12% off measurement, mostly too gentle, and 15 zero-point shifts 40% off (most against the values in Miglio et al., arXiv:2011.12765), mostly too large in size, but other crystals may err far more: in LiH the method missed nearly all of the gap's measured fall from 0 to 300 K."}, "notes": ["Each shift, and each change of the cell, is from the static crystal, whose atoms are at rest. A band edge's shift is positive upward in energy. The edges' wave vectors are the ground state's, and a real or warm crystal may order its valleys otherwise. Excitons, spin–orbit coupling and the phonons' anharmonicity are left out.", "The thermal expansion is by the quasi-harmonic approximation to first order, in the learned potential PET-OMAD, on a structure that the potential relaxed and DFT didn't. Its strains are put on the cell that is given, and DFT gives their effect on the gap.", "Such potentials' expansions are typically 10 to 20% off measurement, and sometimes far more, and they often err on which axis expands more.", "The phonons were calculated in one supercell, of 96 atoms and with one wave vector for its electrons, and interpolated to a mesh of 14×14×14, with a correction for longer polar waves.", "A broadening of the levels by 20 meV leaves the polar phonons' part of the slope unsure by about 20%, and usually too steep.", "Fröhlich's binding, αħω, is what the field of the polar phonons alone would give a carrier at its band edge, and is only for comparison. Its mass is the square of the mean of √m over directions and over the edge's bands, a polar phonon's energy from the edge.", "The gap at 300 K is the ground state's gap plus the shift, so it has that gap's error.", "The remaining notes are on the crystal's structure and ground state.", "In a wide-gap oxide of Ti, V, Nb, Ta, Mo or W, the gap in r²SCAN is typically 0 to 15% below the measured edge of absorption, by our tests."], "caution": "Some of these results are doubtful; see the notes after them.", "values": {"slope_at_300_K_meV_per_K": -1.5, "zero_point_shift_meV": -684, "shift_at_300_K_meV": -971, "change_from_0_to_300_K_meV": -287, "band_gap_at_300_K_in_r²SCAN_eV": 3.54, "by_vibrations_at_a_fixed_lattice": {"slope_at_300_K_meV_per_K": -1.51, "zero_point_shift_meV": -682, "shift_at_300_K_meV": -973}, "by_thermal_expansion": {"slope_at_300_K_meV_per_K": 0.01, "zero_point_shift_meV": -1, "shift_at_300_K_meV": 2}, "valence_edge_at_a_fixed_lattice": {"at": "Γ", "slope_at_300_K_meV_per_K": 0.74, "zero_point_shift_meV": 313, "shift_at_300_K_meV": 461}, "conduction_edge_at_a_fixed_lattice": {"at": "Γ", "slope_at_300_K_meV_per_K": -0.77, "zero_point_shift_meV": -370, "shift_at_300_K_meV": -512}, "frohlich_coupling": {"hole": 7.8, "electron": 6.5}, "frohlich_binding_meV": {"hole": 310, "electron": 259}, "frohlich_mass_m_e": {"hole": 4.3, "electron": 3.0}, "mean_electronic_permittivity": 3.4, "mean_static_permittivity": 9.4, "mean_polar_phonon_meV": 40, "mean_phonon_meV": 42, "rms_displacement_along_one_axis_pm": {"O": {"0 K": 6.6, "300 K": 12.2}, "Mo": {"0 K": 3.8, "300 K": 9.0}, "Ba": {"0 K": 3.8, "300 K": 9.6}}, "volume_change_in_a_learned_potential_percent": {"0 K": 0.63, "300 K": 1.59}, "axes_change_at_300_K_in_a_learned_potential_percent": {"a": 0.29, "c": 1.01}}, "measured": ["Measured: optical gap 4.47 eV (scheelite, powder, ball-milled 30 min at 850 rpm, crystallite size 27 nm, UV-Vis absorption).", "Measured: optical gap 4.5 eV (scheelite, powder, ball-milled 5 h at 500 rpm, crystallite size 24 nm, UV-Vis absorption).", "Measured: optical gap 4.43 eV (at an unstated temperature, by optical absorption, on a single crystal).", "Measured: static permittivity 9.84 (microwave dielectric measurement).", "Measured: static permittivity 8.6 (polycrystal, microwave dielectric measurement)."], "structure": {"origin_choice": 2, "cell": {"a": 5.616, "c": 12.758}, "sites": [["Ba", "4a", 0, 0.25, 0.125], ["Mo", "4b", 0, 0.25, 0.625], ["O", "16f", 0.1208, 0.0177, 0.7025]], "relaxed_in": "r²SCAN", "starting_structure": "a measured one from the Crystallography Open Database"}, "ground_state": {"method": "r²SCAN", "program": "our DFT code", "energy_above_hull_meV_per_atom": 0, "band_gap_eV": 4.51, "magnetic_order": "none"}, "notes_on_the_results": {"notes": ["A second learned potential, PET-MAD, gives its own expansion, likewise of a structure that it relaxed, which moves the gap by −2 meV at 0 K and −2 meV at 300 K, with a slope of −0.001 meV/K.", "Halving that mesh moves the shifts at 0 and 300 K by 11 and 8 meV, and the slope by 0.01 meV/K.", "A hole couples so strongly that it may well trap itself, which this theory leaves out.", "An electron couples so strongly that it may well trap itself, which this theory leaves out.", "In VASP's runs for the vibrations, the gap between the wave vectors of the ground state's edges is 4.47 eV before any shift.", "The remaining notes are on the crystal's structure and ground state.", "Learned potentials relaxed some other structures of this formula and put them higher, and DFT didn't calculate them, so one may still be lower."]}, "run_times": {"this_property": ["Our DFT code, r²SCAN single point, 8 runs (12 atoms): from 6 s (4×4×4 k-mesh) to 9 s (200 k-points) on 4 vCPUs (AMD EPYC), summing to 59 s.", "Our DFT code, r²SCAN DFPT permittivity and Born charges with their ground state (12 atoms, 4×4×4 k-mesh, further k-points of its own for the field's response): 9 s on 16 vCPUs (AMD EPYC).", "The learned potential PET-OMAD, relaxation, and quasi-harmonic phonons in supercells (12-atom unit cell): 1.8 min on 4 vCPUs (AMD EPYC).", "Our DFT code, r²SCAN single point with band energies, 10 runs (12 atoms, 4×4×4 k-mesh): from 7 s (bands at 10 k-points) to 9 s (bands at 44 k-points) on 4 vCPUs (AMD EPYC), summing to 82 s.", "The learned potential PET-MAD, relaxation, and quasi-harmonic phonons in supercells (12-atom unit cell): 2.3 min on 4 vCPUs (AMD EPYC)."]}}